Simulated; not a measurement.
{"formula": "Sc2InSb", "space_group": "I-4m2", "property": "Mössbauer parameters", "of": {"nucleus": "121Sb"}, "method": {"name": "r²SCAN", "program": "dft", "known_error": "In our tests its isomer shifts missed 16 measured ones by 0.5 mm/s on average, and its quadrupole couplings missed 83 measured ones of various elements, three of them Sb's, by 10% in the median."}, "notes": ["The parameters are for atoms at rest. Velocities are for the γ ray of 37.13 keV. The coupling is eQVzz, for the ground level's tabulated quadrupole moment Q of −543 mb (Stone, IAEA, INDC(NDS)-0833, 2021).", "The isomer shift is against InSb, from the density at the nucleus by a straight line that is fitted to the measured shifts of 16 sites. In our tests that line put InSb itself at +0.47 mm/s, and not at zero. How well it ranks similar crystals hasn't been tested.", "Spin–orbit coupling is left out, which can move the gradients at and beside In and Sb. In our tests it moved some heavy elements' by next to nothing, and Bi's in Bi₂Se₃ by over half."], "structure": {"cell": {"a": 4.215, "c": 10.246}, "sites": [["Sc", "2a", 0, 0, 0], ["Sc", "2c", 0, 0.5, 0.25], ["In", "2b", 0, 0, 0.5], ["Sb", "2d", 0, 0.5, 0.75]], "relaxed_in": "r²SCAN", "starting_structure": "a calculated one from the Alexandria database"}, "values": {"sites": {"Sb": {"isomer_shift_mm_per_s": 0.73, "quadrupole_coupling_mm_per_s": -9.77, "Vzz_1e21_V_per_m2": 22.3, "asymmetry": 0, "Vzz_axis": "along c"}}}, "ground_state": {"method": "r²SCAN", "program": "dft", "energy_above_hull_meV_per_atom": 140, "magnetic_order": "none"}, "notes_on_the_results": {"notes": ["By Löwdin's projections, Sb's valence shell holds 1.57 s and 3.72 p electrons, of which the p orbital along the axis of Vzz holds 1.08 electrons, and the two across it 1.32 each on average. These counts move charge from anions to cations, so they compare only between sites with like neighbours, and to about 0.03 electron. In our tests such counts followed large changes of a gradient, but not always those of about 10%. In a few test crystals an s electron was worth about −19 mm/s of shift, and a p electron +1."]}, "run_times": {"this_property": ["r²SCAN single point with electric field gradients (4 atoms, 10,976 k-points): 14 s on 16 vCPUs (AMD EPYC).", "r²SCAN single point with electric field gradients (4 atoms, 4,608 k-points): 32 s on 4 vCPUs (AMD EPYC).", "r²SCAN single point (4 atoms, 2,304 k-points): 46 s on 4 vCPUs (Intel Xeon).", "Together these used 8.9 vCPU-minutes."]}}